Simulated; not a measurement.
{"title": "Na dissolved in W", "series": ["Guests in W, on the host's site", "Na in elemental metals, on the host's site"], "method": "Plane-wave PAW DFT in our DFT code, in a neutral periodic cell of the ideal crystal, of fixed size, at 0 K, with no zero-point energy or spin–orbit coupling. The learned potential PET-OMat-S 1.0 proposed starting structures, and gives none of the values. r²SCAN relaxed them with quicker settings: a 2×2×2 k-mesh, a smearing of 0.2 eV, coarser grids, larger cores for a host's late metals, and plane waves that fade out around 390 eV. r²SCAN's energies are single points at those structures, on a 5×5×5 mesh (interpolated from a coarser one) with that cutoff at 390 eV and a search for lower electronic and magnetic states, and are extrapolated from a smearing of 0.1 eV to none. PBEsol, RPBE and optB86b-vdW gave single points on the coarse mesh, with spin only where r²SCAN has moments and with those structures stretched to each one's own lattice, and take r²SCAN's correction for the mesh.", "definitions": "A solution energy is that of putting one guest atom in the crystal, and is positive where that costs energy. The guest comes from body-centred cubic Na. A removed host atom joins the host. A relaxation volume is by how much the defect would swell a free crystal, from the cell's pressure. The strain energy is roughly what that swelling would take off the solution energy, and hasn't been taken off. A route's highest saddle includes the making of any vacancy, and so is its activation energy in equilibrium, along its easiest direction. Routes and sites that aren't listed aren't compared, and may be lower.", "known_errors": "These solution energies haven't been checked against measurements. In metals, solutes' activation energies by vacancies were on average 6% off the measured ones, and their differences 74%. That misses our mark for the differences. In tests, a final mesh 1.6 times as dense moved 9 solution energies by 0.03 eV on average (0.9% of their size, and 0.06 eV at most). Cells of twice the size moved 15 solution energies by 0.05 eV on average (1.4% of their size, and 0.19 eV at most). VASP in our DFT code's place moved 9 solution energies by 0.01 eV on average (0.3% of their size, and 0.03 eV at most).", "host": {"name": "W", "structure": "body-centred cubic", "space_group": "Im-3m (229)", "r²SCAN lattice constants, Å": [3.169, 3.169, 3.169], "r²SCAN bulk modulus, GPa": 319, "supercell": "108 sites, at least 13.44 Å from their images"}, "sites": {"on the W site": {"solution energy, eV": {"r²SCAN": 3.81, "PBEsol": 3.69, "RPBE": 3.75, "optB86b-vdW": 3.5}, "agreement": "r²SCAN, PBEsol, RPBE and optB86b-vdW put it from 3.50 to 3.81 eV, a spread of 8% of r²SCAN's value.", "in r²SCAN": {"guest's nearest atoms' distances, Å": {"W": [2.79, 2.79, 2.79, 2.79, 2.79, 2.79, 2.79, 2.79, 3.15, 3.15, 3.15, 3.15, 3.15, 3.15]}, "guest's Bader charge, e": 0.72, "guest's Bader volume, Å³": 6.2, "guest's moment, μB": 0.0, "relaxation volume, Å³": 1.5, "those distances in the perfect crystal, Å": {"W": [2.74, 2.74, 2.74, 2.74, 2.74, 2.74, 2.74, 2.74, 3.17, 3.17, 3.17, 3.17, 3.17, 3.17]}, "guest's distance from the site, Å": 0.0, "largest move of a host atom, Å": 0.04, "strain energy of the fixed cell, eV": 0.0, "atoms around the guest (x y z from it, Å)": "W 1.61 -1.61 -1.61; W -1.61 -1.61 -1.61; W -1.61 1.61 -1.61; W 1.61 -1.61 1.61; W -1.61 -1.61 1.61; W 1.61 1.61 -1.61; W -1.61 1.61 1.61; W 1.61 1.61 1.61; W 3.15 0.00 0.00; W -3.15 0.00 0.00; W 0.00 -3.15 0.00; W 0.00 0.00 -3.15; W 0.00 3.15 0.00; W 0.00 0.00 3.15"}}}, "compared": {"each route's highest saddle over the guest on its lowest site, eV": {"by vacancies": {"r²SCAN": 5.15, "PBEsol": 4.89, "RPBE": 4.6, "optB86b-vdW": 4.74}}}, "run_times": ["r²SCAN relaxation of the perfect supercell, in our DFT code (108 atoms): 88 s on 16 vCPUs (AMD EPYC).", "r²SCAN single points at the full cutoff, on the fine mesh with a search for lower electronic states, and on the coarse mesh, in our DFT code, 2 runs (108 atoms): 677 to 1,506 s each on 16 vCPUs (AMD EPYC).", "single points in PBEsol, RPBE, optB86b-vdW, in our DFT code, 2 runs (108 atoms): 211 to 1,015 s each on 8 vCPUs (AMD EPYC, Intel Xeon).", "relaxations of a reference crystal or molecule in each functional, in our DFT code, 4 runs (1 to 2 atoms): 4 to 18 s each on 8 vCPUs (AMD EPYC).", "a search for single sites' forms with the learned potential PET-OMat-S 1.0, which only proposes structures (108 atoms): 51 s on 4 vCPUs (Intel Xeon).", "r²SCAN relaxations of one site, in our DFT code (108 atoms): 116 s on 8 vCPUs (AMD EPYC)."]}